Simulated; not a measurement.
{"formula": "Ca2FeAlPO3", "space_group": "P4/nmm", "property": "band gap", "method": {"name": "HSE06, without phonons or spin–orbit coupling", "program": "dft", "known_error": "In our tests on 44 magnetic insulators of 3d metals, HSE06 missed the measured gap, mostly an edge of absorption, by 0.7 eV on average, and was usually too wide."}, "notes": ["Whether the gap is direct is judged in the zone of the magnetic cell, which is twice as large as the crystal's primitive cell and folds its bands.", "HSE06 can hold up moments and open a false gap in a compound that is really a metal, as many with one d electron or a mixed valence are.", "The remaining notes are on the crystal's structure and ground state.", "In square sheets of Fe in tetrahedra, r²SCAN gives moments that are too large, and often a gap. Real crystals with such sheets are mostly metals, with smaller moments or, as in FeSe and LiFeAs, no magnetic order.", "r²SCAN can give a metal moments that are too large, or that the real one lacks, and can choose the wrong order."], "caution": "The crystal's structure or ground state is in some doubt; see the notes after the results.", "structure": {"origin_choice": 2, "cell": {"a": 3.694, "c": 15}, "sites": [["Ca", "2c", 0.25, 0.25, 0.1929], ["Ca", "2c", 0.25, 0.25, 0.4169], ["Fe", "2a", 0.75, 0.25, 0], ["Al", "2c", 0.25, 0.25, 0.6869], ["P", "2c", 0.25, 0.25, 0.9121], ["O", "2c", 0.25, 0.25, 0.5673], ["O", "4f", 0.75, 0.25, 0.2919]], "relaxed_in": "r²SCAN", "starting_structure": "a calculated one from the Materials Cloud three-dimensional crystals database, as copied in the data set Massive Atomic Diversity"}, "values": {"band_gap_eV": 0.68, "gap_type": "indirect", "least_direct_gap_eV": 1.09}, "ground_state": {"method": "r²SCAN", "program": "dft", "energy_above_hull_meV_per_atom": 0, "band_gap_eV": 0.0, "magnetic_order": "antiferromagnetic"}, "notes_on_the_results": {"notes": ["The structure was relaxed as a metal's, since r²SCAN leaves it no gap.", "The remaining notes are on the crystal's structure and ground state.", "In its magnetic order, a distortion strains the crystal by up to 0.3%, which is averaged out in the structure that is given."]}, "run_times": {"this_property": ["HSE06 single point with band energies (32 atoms, 36 k-points, bands at 4 k-points, spin-polarised): 14 min on 32 vCPUs (Intel Xeon).", "PBEsol+U single point (32 atoms, 9 k-points, spin-polarised): 17 s on 4 vCPUs (AMD EPYC).", "HSE06 single point (32 atoms, 36 k-points, spin-polarised): 11 min on 32 vCPUs (Intel Xeon).", "Together these used 13 vCPU-hours."]}}